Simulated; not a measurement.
{"formula": "K5AtO6", "space_group": "C2/m", "property": "spin–orbit splittings at the band edges", "method": {"name": "r²SCAN with spin–orbit coupling", "program": "dft", "known_error": "In our tests on 11 semiconductors with no atom heavier than tellurium, r²SCAN's split-off energies were typically 5% under the measured ones (in Carrier and Wei, arXiv:cond-mat/0403409), while its gaps are usually too narrow, and its spin splittings have had only one test against measurement (Sakano et al., arXiv:1205.3005)."}, "notes": ["The bands, and so the gap, were made self-consistent with spin–orbit coupling, with no atom moved.", "The crystal has an inversion, which with time reversal keeps every level twofold, so no band's spins are split.", "Coordinates of k are in the reciprocal axes of the conventional cell.", "The remaining notes are on the crystal's structure and ground state.", "Nearly all the compounds of At from which the hull is built are copies of like elements' compounds, so a missing competing phase is likelier than usual.", "Spin–orbit coupling, left out unless a result names it, is strong in At. In our r²SCAN tests it raised four astatides' formation energies by 0.2 eV per At atom, lowered KAtF₄'s by as much, and narrowed the astatides' gaps by up to 0.9 eV.", "The gap in r²SCAN is typically 20 to 30% too narrow, by our tests."], "values": {"r²SCAN_gap_without_the_coupling_eV": 1.51, "r²SCAN_gap_with_the_coupling_eV": 1.54, "valence_top_at": "zone-boundary point k = (0.5, 0.5, −0.5)", "conduction_bottom_at": "Γ", "valence_spin_splitting_meV": 0, "valence_spin_splitting_coefficient_α_eV_Å": 0, "conduction_spin_splitting_meV": 0, "conduction_spin_splitting_coefficient_α_eV_Å": 0}, "structure": {"cell": {"a": 6.541, "b": 11.118, "c": 6.343, "beta": 110.95}, "sites": [["K", "2a", 0, 0, 0], ["K", "4g", 0, 0.3294, 0], ["K", "4h", 0, 0.1655, 0.5], ["At", "2d", 0, 0.5, 0.5], ["O", "4i", 0.3147, 0, 0.6946], ["O", "8j", 0.1938, 0.3713, 0.7001]], "relaxed_in": "r²SCAN", "starting_structure": "a guess, made by putting other elements into another crystal's structure, with its cell estimated from like compounds, by learned potentials and a fit to DFT's volumes"}, "ground_state": {"method": "r²SCAN", "program": "dft", "energy_above_hull_meV_per_atom": 0, "magnetic_order": "none"}, "notes_on_the_results": {"notes": ["Without the coupling, neither edge is a threefold level that lies clear of the other bands, so no split-off energy is given."]}, "run_times": {"this_property": ["r²SCAN+SOC single point with band energies (12 atoms, 40 k-points, with a search for the band edges over many further k-points): 3.6 min on 16 vCPUs (Intel Xeon)."]}}